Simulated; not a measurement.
{"formula": "CaCd3F8", "space_group": "Pm-3m", "property": "relaxed structure and formation energy", "method": {"name": "r²SCAN", "program": "dft", "known_error": "On oxides and halides in our tests, it missed measured formation enthalpies by 0.07 eV per atom and volumes by 1% on average. Its competing phases and elements may have used any of our builds. Put on one zero, their energies agreed within 0.13 meV per atom in nine of ten, but about one magnetic run in fifty ended in another state."}, "notes": ["A learned potential took the relaxation's first steps, and DFT finished it. No distortion of lower symmetry was looked for, except any that an order of spins or orbitals brings, so the crystal may be unstable against one.", "The hull is built from a list of measured and predicted phases of these elements, in the same method. Most of those were relaxed by a learned potential and then loosely by DFT, which in a few left the potential's cell as it was.", "The formation energy is relative to fcc Ca, hcp Cd and F₂ molecules.", "Our list of phases has no other structure of this formula, so none was compared.", "The gap of a halide in r²SCAN is typically 25 to 35% too narrow, by our tests."], "values": {"formation_energy_eV_per_atom": -2.931, "energy_above_hull_meV_per_atom": 2, "cohesive_energy_eV_per_atom": 3.96, "band_gap_eV": 4.36, "gap_is_direct": false, "least_direct_gap_eV": 4.45, "density_g_per_cm3": 5.57, "volume_Å3_per_atom": 13.14, "magnetic_order": "none", "dimensions_of_bonding": 3, "is_polar": false, "nearest_neighbours_Å": {"Ca–F": 2.34, "Cd–F": 2.34}, "neighbours": {"Ca": "8 F at 2.34 Å [CaF₈ cube]", "Cd": "8 F at 2.34 Å [CdF₈ cube]", "F": "3 Cd at 2.34 Å and 1 Ca at 2.34 Å"}, "shortest_distances_of_other_pairs_Å": {"Ca–Cd": 3.82, "Cd–Cd": 3.82}, "lowest_mixture_of_other_formulas": [{"formula": "CdF2", "space_group": "Fm-3m", "share_of_atoms": 0.75, "formation_energy_eV_per_atom": -2.495, "structure_is_from": "the Materials Project"}, {"formula": "CaF2", "space_group": "Fm-3m", "share_of_atoms": 0.25, "formation_energy_eV_per_atom": -4.245, "structure_is_from": "the Materials Project"}], "energy_above_that_mixture_meV_per_atom": 2}, "structure": {"cell": {"a": 5.402}, "sites": [["Ca", "1a", 0, 0, 0], ["Cd", "3c", 0, 0.5, 0.5], ["F", "8g", 0.2504, 0.2504, 0.2504]], "relaxed_in": "r²SCAN", "before_relaxation": {"source": "a calculated one from the Alexandria database", "space_group": "Pm-3m", "cell": {"a": 5.495}, "sites": [["Ca", "1a", 0, 0, 0], ["Cd", "3c", 0, 0.5, 0.5], ["F", "8g", 0.2498, 0.2498, 0.2498]]}}, "notes_on_the_results": {"notes": ["Through its 8 F, Ca shares edges with 12 Cd. Through its 8 F, Cd shares edges with 4 Ca and 8 Cd.", "The relaxed crystal is itself among the listed phases, one from Alexandria.", "No moments survive from a start with parallel spins.", "The band gap is indirect, from X to Γ. The least direct gap lies at Γ."]}, "run_times": {"relaxation_and_ground_state": ["The learned potential PET-MAD, first guess at the structure, which DFT may not use (12 atoms): 11 s on 4 vCPUs (Intel Xeon).", "r²SCAN single point, 2 runs (12 atoms): 8 s (54 k-points, spin-polarised) and 8 s (256 k-points) on 4 vCPUs (Intel Xeon).", "r²SCAN relaxation (12 atoms, 54 k-points, 6 steps): 15 s on 4 vCPUs (Intel Xeon).", "r²SCAN single point with band energies, 3 runs (12 atoms, 54 k-points): from 6 s (bands at 13 k-points) to 10 s (bands at 36 k-points) on 4 vCPUs (Intel Xeon), summing to 24 s.", "Together these used 4.4 vCPU-minutes."]}}